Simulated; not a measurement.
{"formula": "Hf3Au4Sn4", "space_group": "I-42m", "property": "Mössbauer parameters", "of": {"nucleus": "119Sn"}, "method": {"name": "r²SCAN", "program": "dft", "known_error": "In our tests its isomer shifts missed 27 measured ones by 0.12 mm/s on average, and its splittings were typically a quarter off, and too large for tin(II)."}, "notes": ["The parameters are for atoms at rest. Velocities are for the γ ray of 23.87 keV. The splitting has the sign of eQVzz, for the excited level's tabulated quadrupole moment Q of −132 mb (Stone, IAEA, INDC(NDS)-0833, 2021). A site's number counts its element's sites in the structure's order.", "The isomer shift is against CaSnO₃ or SnO₂, from the density at the nucleus by a straight line that is fitted to the measured shifts of 27 sites. How well it ranks similar crystals hasn't been tested.", "Spin–orbit coupling is left out, which can move the gradients at and beside Hf, Au and Sn. In our tests it moved some heavy elements' by next to nothing, and Bi's in Bi₂Se₃ by over half.", "The remaining notes are on the crystal's structure and ground state.", "In an intermetallic compound, boride, carbide or silicide of a transition metal, the gap in r²SCAN can be too wide as well as too narrow."], "structure": {"cell": {"a": 6.422, "c": 12.789}, "sites": [["Hf", "2a", 0, 0, 0], ["Hf", "4d", 0, 0.5, 0.25], ["Au", "8i", 0.2374, 0.2374, 0.1283], ["Sn", "4c", 0, 0.5, 0], ["Sn", "4e", 0, 0, 0.2666]], "relaxed_in": "r²SCAN", "starting_structure": "a calculated one from the Open Quantum Materials Database"}, "values": {"sites": {"Sn1": {"isomer_shift_mm_per_s": 1.66, "quadrupole_splitting_mm_per_s": -0.85, "Vzz_1e21_V_per_m2": 10.3, "asymmetry": 0.01, "Vzz_axis": "at right angles to c"}, "Sn2": {"isomer_shift_mm_per_s": 1.66, "quadrupole_splitting_mm_per_s": 0.95, "Vzz_1e21_V_per_m2": -10.8, "asymmetry": 0.58, "Vzz_axis": "at right angles to c"}}, "mean_isomer_shift_mm_per_s": 1.66}, "ground_state": {"method": "r²SCAN", "program": "dft", "energy_above_hull_meV_per_atom": 0, "magnetic_order": "none"}, "notes_on_the_results": {"notes": ["By Löwdin's projections, Sn1's valence shell holds 1.48 s and 3.15 p electrons, of which the p orbital along the axis of Vzz holds 0.96 electrons, and the two across it 1.09 each on average; Sn2's valence shell holds 1.47 s and 3.13 p electrons, of which the p orbital along the axis of Vzz holds 1.13 electrons, and the two across it 1.00 each on average. These counts move charge from anions to cations, so they compare only between sites with like neighbours, and to about 0.03 electron. In our tests an imbalance of under 0.2 electron followed the gradient poorly. In a few test crystals an s electron was worth about +3.6 mm/s of shift, and a p electron −0.4."]}, "run_times": {"this_property": ["r²SCAN single point with electric field gradients (11 atoms, 147 k-points): 25 s on 4 vCPUs (AMD EPYC).", "r²SCAN single point (11 atoms, 147 k-points): 30 s on 4 vCPUs (AMD EPYC).", "Together these used 3.7 vCPU-minutes."]}}